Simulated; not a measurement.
{"formula": "Pt9Ga3B4", "space_group": "P-62c", "property": "orbital make-up of the electronic states", "method": {"name": "r²SCAN, with Löwdin's projections of the states", "program": "our DFT code", "known_error": "In our tests on 61 crystals, our DFT code and VASP agreed within 0.05 eV on a centre and 1 point on a share nine times in ten, but another choice of orbitals often changes a share by 10 to 60% of itself, and typically moves a centre by 0.1 eV, or by 0.3 for an early metal's d and 0.7 for a metal's p."}, "notes": ["Our DFT code projects the states on free atoms' orbitals, made orthogonal by Löwdin's method, and our own script averages over energy, so counts and shares are approximate.", "A shell's centre is the mean energy of the middle 80% of its filled states, over all its element's atoms, and its marks are the means around their 10% and 90% points. Its count includes its share of the bonds, so a formally empty shell has one too.", "Energies are from the Fermi level, and states are counted down to −12 eV, or −17 for Ga 4s, Ga 4p and B 2p. A shell may have gaps between its marks, so its centre is a mean and needn't be a level. Weight in a distant band can pull a mark far out, and the centre too.", "Densities of states are of both spins, and are converged to about 5%, except beside narrow peaks and in dips. Those at the Fermi level are averaged over about 0.1 eV, so beside a steep edge they take in its tail.", "The rest of the states lies in shells that aren't named, such as most elements' outer s, or in no orbital, as between the atoms. Most metals' empty p shells aren't projected on, so their neighbours' counts and shares take in part of that weight.", "These states are calculated without spin–orbit coupling, which would split Pt 5d."], "structure": {"cell": {"a": 8.729, "c": 6.54}, "sites": [["Pt", "6h", 0.1852, 0.0073, 0.25], ["Pt", "12i", 0.1847, 0.7252, 0.0223], ["Ga", "6h", 0.4929, 0.0574, 0.25], ["B", "2c", "1/3", "2/3", 0.25], ["B", "6g", 0.8199, 0, 0]], "relaxed_in": "r²SCAN", "starting_structure": "a measured one from the Crystallography Open Database"}, "values": {"filled_shells": {"Pt 5d": {"electrons_per_atom": 8.8, "centre_eV": -4.22, "lower_mark_eV": -7.1, "upper_mark_eV": -1.9}, "Ga 4s": {"electrons_per_atom": 1.2, "centre_eV": -7.24, "lower_mark_eV": -9.5, "upper_mark_eV": -1.7}, "Ga 4p": {"electrons_per_atom": 2.1, "centre_eV": -4.57, "lower_mark_eV": -8.6, "upper_mark_eV": -1.2}, "B 2p": {"electrons_per_atom": 2.5, "centre_eV": -5.34, "lower_mark_eV": -8.5, "upper_mark_eV": -1.5}}, "states_at_the_fermi_level_per_eV_per_atom": 0.28, "mean_states_per_eV_per_atom_in_ranges_from_the_fermi_level": {"−1.5 to 0 eV": 0.27, "−0.3 to 0 eV": 0.24, "0 to 0.3 eV": 0.3, "0 to 1.5 eV": 0.26}, "shares_at_the_fermi_level_percent": {"Pt 5d": 49, "Ga 4p": 15, "B 2p": 14, "Ga 4s": 6, "the rest": 16}, "states_at_the_fermi_level_per_eV_per_atom_of_its_element": {"Pt 5d": 0.24, "Ga 4s": 0.09, "Ga 4p": 0.22, "B 2p": 0.16}}, "ground_state": {"method": "r²SCAN", "program": "our DFT code", "energy_above_hull_meV_per_atom": 0, "magnetic_order": "none"}, "notes_on_the_results": {"notes": ["Within 1.5 eV of the Fermi level the density of states, per eV and atom and averaged over about 0.1 eV, is highest (0.50) at the lower end of that range. Within 1.5 eV of the Fermi level it is lowest (0.20) at +0.65 eV."]}, "run_times": {"this_property": ["Our DFT code, r²SCAN single point with density of states (32 atoms, 150 k-points, 810-point k-mesh for the density of states): 2.7 min on 16 vCPUs (AMD EPYC)."]}}